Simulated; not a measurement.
{"formula": "CaCuNiF6", "space_group": "P4_2nm", "property": "band gap", "method": {"name": "HSE06, without phonons or spin–orbit coupling", "program": "dft", "known_error": "In our tests on 44 magnetic insulators of 3d metals, HSE06 missed the measured gap, mostly an edge of absorption, by 0.7 eV on average, and was usually too wide."}, "notes": ["HSE06's band edges were sought on its k-mesh, at points where the ground state's bands lie at or near their edges, and where its own levels pointed to a narrower gap. So a place that symmetry doesn't fix is usually taken from those bands, and is only rough.", "Excitations within a partly filled d shell can absorb light far below this gap.", "Coordinates of k are in the reciprocal axes of the conventional cell.", "The remaining notes are on the crystal's structure and ground state.", "r²SCAN+U can choose the wrong magnetic order, or give one to a crystal that really has none."], "caution": "The crystal's structure or ground state is in some doubt; see the notes after the results.", "values": {"band_gap_eV": 4.11, "gap_type": "indirect", "valence_top_at": "X", "conduction_bottom_at": "M", "least_direct_gap_eV": 4.27, "least_direct_gap_at": "near k = (0.4, 0.2, 0)", "sizes_of_the_largest_moments_within_atomic_spheres_μB": {"Ni": 1.75, "Cu": 0.84}}, "structure": {"cell": {"a": 4.802, "c": 9.795}, "sites": [["Ca", "2a", 0, 0, 0], ["Cu", "2a", 0, 0, 0.3305], ["Ni", "2a", 0, 0, 0.6673], ["F", "4c", 0.1801, 0.1801, 0.5055], ["F", "4c", 0.2159, 0.2159, 0.8205], ["F", "4c", 0.2101, 0.2101, 0.177]], "relaxed_in": "r²SCAN+U (U = 2.4 eV on Ni)", "starting_structure": "a calculated one from the Alexandria database"}, "ground_state": {"method": "r²SCAN+U", "program": "dft", "energy_above_hull_meV_per_atom": 79, "band_gap_eV": 0.98, "magnetic_order": "antiferromagnetic", "kind_of_order_is_decided_in_this_method": false}, "notes_on_the_results": {"notes": ["The remaining notes are on the crystal's structure and ground state.", "The magnetic order is undecided, since the lowest states are too close to rank with confidence."]}, "run_times": {"this_property": ["HSE06 single point with band energies (18 atoms, 75 k-points, bands at 6 k-points, spin-polarised): 1.7 min on 16 vCPUs (AMD EPYC)."]}}